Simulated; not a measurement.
{"subject": "Diffusion of Ti along the coincidence interface of Al(111) with Ti-terminated TiN(111)", "series": ["Solutes and the host's own atoms diffusing along the coincidence interface of Al(111) with Ti-terminated TiN(111), in which the moving element changes", "Diffusion of Ti along interfaces of Al (fcc), in which the liner or cap changes"], "method": "Plane-wave PAW r²SCAN, at a cutoff of 510 eV, with no spin–orbit coupling, zero-point energy, tunnelling or entropy. The periodic cell has 161 sites and one defect, 10.2 Å from its images. Its size is fixed, as are the atoms at its second interface, 13.9 Å away through the Al and 9.6 Å on the other side. The perfect crystal's cell has 108 sites, and meshes that are about as dense. The perfect crystal's lowest form was also relaxed in r²SCAN in a cell of 256 sites. That changes its lowest energy by -0.12 eV in r²SCAN, and the segregation energies count from there. PBEsol and RPBE take r²SCAN's change. The perfect crystal's barriers are still the smaller cell's. A learned potential proposed the defect's forms and the hops between them, some of several atoms at once, from 4.5 Å into the Al, where heights are negative, to 1.0 Å beyond the interface. The guest wasn't tried on the sites of the TiN or inside that, where it may lie lower. An optimiser of ours then relaxed on r²SCAN's forces the forms that might be lowest, and the forms and saddles of the lowest routes, aiming at 0.03 eV/Å, on 4 k-points and with a Gaussian smearing of 0.25 eV. Those runs had no spin. It passed by those of the host's hops that the potential, corrected by the case's DFT results, put about 0.3 eV or more under their route's top. For some lesser hop it found only a path that stays under the route's top, and no saddle. Hops in which atoms pass from site to site in a ring round the cell were left out. Each relaxed hop was traced from end to end, in steps that move no atom by more than about 1 Å, so a short one may have no points but its ends and its top. No frequencies were calculated. Each energy is a single point on 28 k-points, with a search for lower electronic states, extrapolated from a smearing of 0.15 eV. There the program solves a few k-points and interpolates to the rest, and the search's trials take a coarser mesh. The other methods are such single points on r²SCAN's deciding structures, on 28 k-points, scaled to their own volume of Al: PBEsol (480 eV, lengths × 1.0048) and RPBE (480 eV, lengths × 1.0177). Lengths, charges and moments are r²SCAN's. A route is a chain of hops that carries Ti on without end, at least partly along the named direction, and its migration barrier is its highest point over that defect's lowest form. A guest and its vacancy or extra atom travel together, within about half the cell's width, so routes on which they part are left out. Each activation energy counts from the lowest state in its own cell, so where the interface binds the mover it can have a higher one than the crystal and still carry more. An activation energy adds the cost of forming that defect from the lowest state of Ti in the same cell, with the host's atoms taken from or given to the perfect crystal.", "known_errors": "In random cases without a gap, a second search, twice as hard and on another potential, changed the easiest direction's value by 0.03 eV on average (2% of the mean value), and by over 0.1 eV in 4 of 32, and the other direction's by 0.02 eV on average (1% of the mean value), and by over 0.1 eV in 3 of 32. In tests, mostly of metals' grain boundaries, a new search in a cell of about twice the area changed the easiest direction's value by 0.15 eV on average (8% of the mean value), and by over 0.1 eV in 7 of 12, and the other direction's by 0.13 eV on average (6% of the mean value), and by over 0.1 eV in 3 of 11. One ordered boundary or interface at 0 K isn't a real one, which is more disordered and has many routes. Ti in Al still feels its images in these cells. ", "lab_check": "This sort missed its lab check, of activation energies along wires' interfaces. Differences between liners or caps were off by 0.39 eV, or 128% of their measured size. Real liners and caps are often amorphous, and ours are crystals.", "clean_interface": {"method": "r²SCAN", "surface_cells_of_wire_and_partner": [13, 12], "angle_between_their_shortest_lattice_vectors_deg": 16.1, "wire_strain_percent": 0, "partner_principal_strains_percent": [-1.7, -1.7], "wire_thickness_A": 13.9, "partner_thickness_A": 9.6, "wire_atoms_in_a_full_layer": 13, "wire_atoms_added_at_the_interface": -1, "wires_outer_layers": [{"atoms": 12, "spacing_from_the_partners_first_layer_A": 2.22}], "pairs_across_the_interface": {"Al-N": {"shortest_A": 3.73}, "Al-Ti": {"shortest_A": 2.75, "within_3.37_A": {"pairs_per_nm2": 40.1, "mean_A": 2.79}}}, "work_of_parting_one_layer_within_the_wire_J_m2": 1.79, "found_by": "learned potentials' searches over translations and the number of the wire's atoms, with the lowest forms relaxed in r²SCAN. The orientation and termination were chosen, and the interface was kept sharp."}, "doubts": ["Some of these results are doubtful; see the notes after them."], "in_the_perfect_crystal": [{"defect": "Ti on a site", "searched": {"PET-MAD": {"starts": 5, "forms": 1}, "r²SCAN": {"forms": 1}}, "forms": [{"form": "A", "Ti": {"neighbours_A": {"Al": [2.8, 2.8, 2.8, 2.8, 2.8, 2.8, 2.8, 2.8, 2.8, 2.8, 2.81, 2.81]}, "next_atom_beyond_those_A": 4.01, "Voronoi_volume_A3": 15.6, "from_the_nearest_Al_site_A": 0.0}, "over_the_lowest_form_eV": {"r²SCAN": 0.0}}], "lowest_form_over_the_lowest_state_of_Ti_here_eV": {"r²SCAN": 0.0, "PBEsol": 0.0, "RPBE": 0.0}}, {"defect": "Ti in place of Al, with one Al vacancy", "searched": {"PET-MAD": {"starts": 20, "forms": 5, "paths": 15}, "r²SCAN": {"forms": 4, "paths": 1}}, "forms": [{"form": "A", "Ti": {"neighbours_A": {"Al": [2.79, 2.79, 2.8, 2.8, 2.8, 2.8, 2.8, 2.8, 2.82, 2.82, 2.82, 2.82]}, "next_atom_beyond_those_A": 3.99, "Voronoi_volume_A3": 15.6, "from_the_nearest_Al_site_A": 0.03}, "emptiest_Al_site_before_it_was_emptied": {"neighbours_A": {"Al": [2.82, 2.82, 2.82, 2.82, 2.82, 2.82, 2.82, 2.82, 2.82, 2.82, 2.82, 2.82]}, "next_atom_beyond_those_A": 3.99, "Voronoi_volume_A3": 15.9}, "nearest_atom_to_that_site_now_A": 2.77, "Ti_to_that_A": 3.96, "over_the_lowest_form_eV": {"r²SCAN": 0.0}}, {"form": "B", "Ti": {"neighbours_A": {"Al": [2.79, 2.79, 2.79, 2.79, 2.79, 2.8, 2.8, 2.8, 2.8, 2.8, 2.8]}, "next_atom_beyond_those_A": 3.94, "Voronoi_volume_A3": 16.6, "from_the_nearest_Al_site_A": 0.0}, "emptiest_Al_site_before_it_was_emptied": {"neighbours_A": {"Al": [2.82, 2.82, 2.82, 2.82, 2.82, 2.82, 2.82, 2.82, 2.82, 2.82, 2.82, 2.82]}, "next_atom_beyond_those_A": 3.99, "Voronoi_volume_A3": 15.9}, "nearest_atom_to_that_site_now_A": 2.75, "Ti_to_that_A": 2.83, "over_the_lowest_form_eV": {"r²SCAN": 0.34}}], "lowest_form_over_the_lowest_state_of_Ti_here_eV": {"r²SCAN": 0.64, "PBEsol": 0.69, "RPBE": 0.57}, "main_hops": [{"hop": 1, "between_forms": ["B", "B"], "atoms_that_move_A": [["Ti", 2.83]], "Ti_at_the_top": {"neighbours_A": {"Al": [2.62, 2.62, 2.62, 2.62, 3.01, 3.01, 3.01, 3.02]}, "next_atom_beyond_those_A": 3.66, "Voronoi_volume_A3": 19.8}, "top_over_its_two_ends_eV": {"r²SCAN": [1.34, 1.34]}, "top_over_the_lowest_form_eV": {"r²SCAN": 1.68}}], "lowest_route_in_any_direction": {"hops_in_a_repeat": 4, "repeat_A": 2.83, "highest_hop": 1, "migration_barrier_eV": {"r²SCAN": 1.68, "PBEsol": 1.58, "RPBE": 1.49}}}, {"defect": "Ti as an interstitial, or on a site beside an interstitial Al atom", "not_calculated": "The learned potential put this defect's forms, and any routes that it found, over 1 eV above another's."}], "at_the_interface": [{"defect": "Ti on a site", "searched": {"PET-MAD": {"starts": 25, "forms": 9}, "r²SCAN": {"forms": 3}}, "forms": [{"form": "A", "Ti": {"height_A": -3.46, "neighbours_A": {"Al": [2.73, 2.78, 2.78, 2.81, 2.81, 2.82, 2.83, 2.83, 2.85, 2.86, 2.89, 2.93]}, "next_atom_beyond_those_A": 3.97, "Voronoi_volume_A3": 15.9, "from_the_nearest_Al_site_A": 0.19}, "over_the_lowest_form_eV": {"r²SCAN": 0.0}}], "lowest_form_over_the_lowest_state_of_Ti_here_eV": {"r²SCAN": 0.0, "PBEsol": 0.0, "RPBE": 0.0}}, {"defect": "Ti in place of Al, with one Al vacancy", "searched": {"PET-MAD": {"starts": 216, "forms": 187, "paths": 273}, "r²SCAN": {"forms": 38, "paths": 17, "further_tops_looked_at": 3}}, "forms": [{"form": "A", "Ti": {"height_A": -3.46, "neighbours_A": {"Al": [2.72, 2.78, 2.78, 2.81, 2.81, 2.82, 2.83, 2.85, 2.85, 2.86, 2.87, 2.94]}, "next_atom_beyond_those_A": 3.96, "Voronoi_volume_A3": 15.9, "from_the_nearest_Al_site_A": 0.18}, "emptiest_Al_site_before_it_was_emptied": {"height_A": -3.49, "neighbours_A": {"Al": [2.79, 2.79, 2.79, 2.85, 2.85, 2.85, 2.86, 2.86, 2.86, 2.89, 2.89, 2.89]}, "next_atom_beyond_those_A": 4.0, "Voronoi_volume_A3": 16.3}, "nearest_atom_to_that_site_now_A": 2.6, "Ti_to_that_A": 4.68, "over_the_lowest_form_eV": {"r²SCAN": 0.0}}, {"form": "B", "Ti": {"height_A": -3.45, "neighbours_A": {"Al": [2.75, 2.77, 2.78, 2.81, 2.81, 2.82, 2.82, 2.85, 2.85, 2.86, 2.87, 2.93]}, "next_atom_beyond_those_A": 3.94, "Voronoi_volume_A3": 15.9, "from_the_nearest_Al_site_A": 0.18}, "emptiest_Al_site_before_it_was_emptied": {"height_A": -3.55, "neighbours_A": {"Al": [2.66, 2.77, 2.79, 2.79, 2.81, 2.82, 2.83, 2.84, 2.85, 2.87, 3.12, 3.34]}, "next_atom_beyond_those_A": 3.77, "Voronoi_volume_A3": 16.5}, "nearest_atom_to_that_site_now_A": 2.59, "Ti_to_that_A": 5.18, "over_the_lowest_form_eV": {"r²SCAN": 0.05}}, {"form": "C", "Ti": {"height_A": -3.46, "neighbours_A": {"Al": [2.75, 2.77, 2.79, 2.8, 2.81, 2.81, 2.83, 2.83, 2.86, 2.86, 2.89, 2.92]}, "next_atom_beyond_those_A": 3.96, "Voronoi_volume_A3": 15.9, "from_the_nearest_Al_site_A": 0.19}, "emptiest_Al_site_before_it_was_emptied": {"height_A": -3.63, "neighbours_A": {"Al": [2.62, 2.75, 2.75, 2.8, 2.81, 2.81, 2.82, 2.82, 2.84, 2.85]}, "next_atom_beyond_those_A": 3.47, "Voronoi_volume_A3": 16.5}, "nearest_atom_to_that_site_now_A": 2.52, "Ti_to_that_A": 4.68, "over_the_lowest_form_eV": {"r²SCAN": 0.08}}, {"form": "D", "Ti": {"height_A": -3.44, "neighbours_A": {"Al": [2.71, 2.77, 2.78, 2.8, 2.8, 2.8, 2.81, 2.84, 2.86, 2.88, 2.91]}, "next_atom_beyond_those_A": 3.96, "Voronoi_volume_A3": 16.8, "from_the_nearest_Al_site_A": 0.2}, "emptiest_Al_site_before_it_was_emptied": {"height_A": -3.47, "neighbours_A": {"Al": [2.72, 2.76, 2.81, 2.83, 2.84, 2.85, 2.86, 2.87, 2.87, 2.88, 2.97, 3.08]}, "next_atom_beyond_those_A": 3.96, "Voronoi_volume_A3": 16.5}, "nearest_atom_to_that_site_now_A": 2.52, "Ti_to_that_A": 2.96, "over_the_lowest_form_eV": {"r²SCAN": 0.35}}, {"form": "E", "Ti": {"height_A": -3.47, "neighbours_A": {"Al": [2.72, 2.77, 2.78, 2.78, 2.8, 2.82, 2.83, 2.83, 2.83, 2.86, 2.92]}, "next_atom_beyond_those_A": 3.96, "Voronoi_volume_A3": 16.7, "from_the_nearest_Al_site_A": 0.15}, "emptiest_Al_site_before_it_was_emptied": {"height_A": -3.47, "neighbours_A": {"Al": [2.72, 2.76, 2.81, 2.83, 2.84, 2.85, 2.86, 2.87, 2.87, 2.88, 2.97, 3.08]}, "next_atom_beyond_those_A": 3.96, "Voronoi_volume_A3": 16.5}, "nearest_atom_to_that_site_now_A": 2.56, "Ti_to_that_A": 2.86, "over_the_lowest_form_eV": {"r²SCAN": 0.37}}], "main_hops": [{"hop": 1, "between_forms": ["E", "D"], "atoms_that_move_A": [["Ti", 2.96]], "Ti_at_the_top": {"height_A": -3.55, "neighbours_A": {"Al": [2.58, 2.61, 2.68, 2.7, 2.95, 2.97, 3.01, 3.2]}, "next_atom_beyond_those_A": 3.25, "Voronoi_volume_A3": 19.8}, "top_over_its_two_ends_eV": {"r²SCAN": [1.56, 1.58]}, "top_over_the_lowest_form_eV": {"r²SCAN": 1.93}}], "lowest_route_along_[-101]": {"hops_in_a_repeat": 18, "repeat_A": {"[-101]": 9.89, "[1-21]": 2.45}, "highest_hop": 1, "migration_barrier_eV": {"r²SCAN": 1.93, "PBEsol": 1.76, "RPBE": 1.65}}, "lowest_route_along_[1-21]": {"hops_in_a_repeat": 18, "repeat_A": {"[-101]": 9.89, "[1-21]": 2.45}, "highest_hop": 1, "migration_barrier_eV": {"r²SCAN": 1.93, "PBEsol": 1.76, "RPBE": 1.65}}}, {"defect": "Ti as an interstitial, or on a site beside an interstitial Al atom", "not_calculated": "The learned potential put this defect's forms, and any routes that it found, over 1 eV above another's."}], "result": {"in the perfect crystal": {"carried_in_r²SCAN_by": "Ti in place of Al, with one Al vacancy", "activation_energy_eV": {"r²SCAN": 2.32, "PBEsol": 2.27, "RPBE": 2.06}}, "along [-101]": {"carried_in_r²SCAN_by": "Ti in place of Al, with one Al vacancy", "activation_energy_eV": {"r²SCAN": 2.5, "PBEsol": 2.41, "RPBE": 2.18}}, "along [1-21]": {"carried_in_r²SCAN_by": "Ti in place of Al, with one Al vacancy", "activation_energy_eV": {"r²SCAN": 2.5, "PBEsol": 2.41, "RPBE": 2.18}}, "segregation_energy_eV_negative_if_bound": {"r²SCAN": -0.25, "PBEsol": -0.19, "RPBE": -0.17}, "easiest_top_over_the_lowest_state_in_the_perfect_crystal_eV": {"r²SCAN": 2.25, "PBEsol": 2.23, "RPBE": 2.01}, "easiest_direction_less_the_perfect_crystal_eV": {"r²SCAN": 0.18, "PBEsol": 0.15, "RPBE": 0.13}, "agreement": "The methods agree on the sign. In r²SCAN, PBEsol and RPBE the activation energy is higher along the interface. They span 0.05 eV, or 28% of the largest.", "with_the_segregation_energy_counted": {"about": "That difference plus the segregation energy is the change in the activation energy of the flux of Ti, while it's dilute and in equilibrium with the perfect crystal. A strongly bound one soon fills its sites, and then gains less.", "easiest_direction_less_the_perfect_crystal_eV": {"r²SCAN": -0.07, "PBEsol": -0.04, "RPBE": -0.05}, "agreement": "In r²SCAN that flux has a lower activation energy along the interface. In PBEsol and RPBE the difference is within 0.05 eV of zero. They span 0.03 eV, or 43% of the largest."}, "log10_rates": {"about": "The common logarithm of (kT/h) exp(−E/kT), per second, with that activation energy as E. The prefactor is assumed, and entropies and correlation are left out, so it may be off by a few powers of ten.", "at_100_C": {"easiest direction": {"r²SCAN": -20.9, "PBEsol": -19.7, "RPBE": -16.6, "spread": 4.3}, "perfect crystal": {"r²SCAN": -18.4, "PBEsol": -17.8, "RPBE": -14.9, "spread": 3.5}}, "at_400_C": {"easiest direction": {"r²SCAN": -5.6, "PBEsol": -4.9, "RPBE": -3.2, "spread": 2.4}, "perfect crystal": {"r²SCAN": -4.2, "PBEsol": -3.8, "RPBE": -2.3, "spread": 1.9}}}}, "structures": {"of": "Ti in place of Al, with one Al vacancy, at the interface, relaxed in r²SCAN", "cell_A": [[9.8873, 2.4465, 0.0], [-7.0623, 7.3394, 0.0], [0.0, 0.0, 23.5013]], "interface_at_z_A": 11.75, "symbols": "N N N N N N N N N N N N Ti Ti Ti Ti Ti Ti Ti Ti Ti Ti Ti Ti Al Al Al Al Al Al Al Al Al Al Al Al Al Ti Ti Ti Ti Ti Ti Ti Ti Ti Ti Ti Ti N N N N N N N N N N N N Ti Ti Ti Ti Ti Ti Ti Ti Ti Ti Ti Ti N N N N N N N N N N N N Ti Ti Ti Ti Ti Ti Ti Ti Ti Ti Ti Ti Al Al Al Al Al Al Al Al Al Al Al Al Al Al Al Al Al Al Al Al Al Al Al Al Al Al Al Al Al Al Al Al Al Al Al Al Al Al Al Al Al Al Al Al Al Al Al Al Al Al Al Al Al Al Al Al Al Al Al Al Al Al Ti", "lowest_form_A": [[-0.23, 4.52, 18.96], [-3.74, 8.15, 19.0], [2.59, 3.69, 19.0], [1.87, 6.55, 19.01], [-0.93, 7.37, 18.99], [5.45, 2.89, 19.0], [4.73, 5.71, 18.99], [8.29, 2.08, 19.01], [-2.31, 2.47, 18.96], [-3.04, 5.29, 18.96], [-5.85, 6.09, 19.01], [0.51, 1.65, 18.99], [-0.65, 2.91, 20.14], [-4.19, 6.48, 20.17], [2.17, 2.04, 20.16], [1.37, 4.91, 20.17], [-1.44, 5.74, 20.14], [4.96, 1.28, 20.16], [4.23, 4.07, 20.16], [0.68, 7.84, 20.14], [7.12, 3.33, 20.17], [-3.5, 3.64, 20.14], [3.51, 6.87, 20.14], [-6.95, 7.36, 20.14], [5.38, 4.9, 22.44], [3.92, 7.62, 22.59], [9.14, 2.45, 22.59], [-1.91, 2.46, 22.46], [-3.24, 4.95, 22.46], [-4.95, 7.61, 22.44], [0.88, 2.62, 22.44], [-0.42, 4.86, 22.46], [-1.95, 7.2, 22.44], [3.79, 2.46, 22.42], [2.73, 5.01, 22.44], [1.13, 7.11, 22.59], [6.52, 2.1, 22.44], [-4.2, 6.54, 12.86], [-0.66, 2.86, 12.85], [-1.38, 5.73, 12.86], [4.98, 1.25, 12.85], [2.15, 2.04, 12.87], [1.44, 4.89, 12.85], [0.74, 7.76, 12.87], [4.26, 4.08, 12.84], [3.56, 6.93, 12.87], [0.04, 0.01, 12.87], [7.1, 3.28, 12.87], [-3.5, 3.68, 12.85], [-2.56, 6.95, 14.02], [0.97, 3.27, 14.03], [0.26, 6.13, 14.02], [6.62, 1.65, 14.03], [3.8, 2.46, 14.03], [3.08, 5.31, 14.03], [2.39, 8.16, 14.03], [5.91, 4.5, 14.02], [-4.68, 4.9, 14.02], [1.68, 0.41, 14.03], [-1.14, 1.24, 14.02], [-1.85, 4.09, 14.01], [-3.03, 5.31, 15.23], [0.5, 1.64, 15.24], [-0.21, 4.5, 15.24], [-0.91, 7.36, 15.24], [3.33, 0.83, 15.24], [2.62, 3.68, 15.24], [1.91, 6.54, 15.24], [5.45, 2.87, 15.24], [4.74, 5.72, 15.24], [-5.86, 6.12, 15.24], [8.28, 2.05, 15.24], [-2.32, 2.46, 15.23], [-1.39, 5.73, 16.5], [2.15, 2.05, 16.51], [1.43, 4.91, 16.5], [0.73, 7.77, 16.51], [4.97, 1.24, 16.51], [4.26, 4.09, 16.51], [3.55, 6.94, 16.51], [7.09, 3.28, 16.5], [-3.51, 3.68, 16.5], [-4.21, 6.53, 16.5], [0.03, 0.01, 16.51], [-0.68, 2.87, 16.5], [-1.86, 4.09, 17.76], [-5.38, 7.75, 17.78], [0.97, 3.27, 17.77], [0.26, 6.14, 17.78], [-2.56, 6.95, 17.77], [3.79, 2.46, 17.78], [3.07, 5.31, 17.78], [6.62, 1.66, 17.78], [5.9, 4.5, 17.77], [-4.69, 4.9, 17.78], [2.38, 8.17, 17.78], [-1.14, 1.23, 17.78], [6.57, 4.11, 1.29], [5.19, 6.6, 1.32], [-6.14, 6.63, 1.35], [-0.49, 1.68, 1.31], [-1.89, 4.13, 1.29], [-3.32, 6.61, 1.27], [2.34, 1.71, 1.31], [0.97, 4.13, 1.28], [-0.47, 6.56, 1.29], [5.15, 1.67, 1.3], [3.78, 4.13, 1.31], [2.4, 6.56, 1.36], [0.89, 8.99, 1.36], [-4.72, 5.81, 3.61], [0.92, 0.9, 3.65], [-0.49, 3.33, 3.58], [-1.91, 5.79, 3.59], [-3.33, 8.24, 3.65], [2.34, 3.34, 3.64], [0.92, 5.77, 3.6], [-0.53, 8.22, 3.61], [5.13, 3.34, 3.62], [3.76, 5.79, 3.63], [2.32, 8.24, 3.62], [7.95, 3.35, 3.6], [6.56, 5.79, 3.61], [-3.32, 5.0, 5.96], [-4.76, 7.5, 5.98], [0.89, 2.56, 5.98], [-0.52, 4.96, 5.9], [-1.93, 7.4, 5.94], [3.7, 2.55, 6.0], [2.33, 5.0, 5.91], [0.88, 7.41, 5.88], [6.5, 2.52, 5.93], [5.15, 5.02, 5.97], [3.74, 7.49, 5.89], [9.32, 2.55, 5.89], [-1.94, 2.55, 5.92], [-3.44, 6.69, 8.27], [0.94, 4.23, 8.23], [-0.6, 6.44, 8.22], [5.06, 1.68, 8.3], [3.76, 4.21, 8.27], [2.38, 6.67, 8.12], [0.81, 8.97, 8.14], [6.54, 4.17, 8.24], [5.19, 6.74, 8.24], [-6.27, 6.77, 8.2], [-0.61, 1.81, 8.22], [-0.26, 4.55, 10.63], [-3.69, 8.15, 10.61], [2.54, 3.62, 10.61], [1.87, 6.51, 10.67], [-0.89, 7.44, 10.65], [5.5, 2.95, 10.64], [4.69, 5.68, 10.64], [-5.81, 6.03, 10.67], [8.35, 2.07, 10.68], [-2.26, 2.45, 10.62], [-3.03, 5.31, 10.6], [0.57, 1.55, 10.61], [2.24, 1.84, 8.29]], "top_of_the_easiest_route_A": [[-0.23, 4.52, 18.96], [-3.74, 8.15, 19.0], [2.59, 3.69, 19.0], [1.87, 6.55, 19.01], [-0.93, 7.37, 18.99], [5.45, 2.89, 19.0], [4.73, 5.71, 18.99], [8.29, 2.08, 19.01], [-2.31, 2.47, 18.96], [-3.04, 5.29, 18.96], [-5.85, 6.09, 19.01], [0.51, 1.65, 18.99], [-0.65, 2.91, 20.14], [-4.19, 6.48, 20.17], [2.17, 2.04, 20.16], [1.37, 4.91, 20.17], [-1.44, 5.74, 20.14], [4.96, 1.28, 20.16], [4.23, 4.07, 20.16], [0.68, 7.84, 20.14], [7.12, 3.33, 20.17], [-3.5, 3.64, 20.14], [3.51, 6.87, 20.14], [-6.95, 7.36, 20.14], [5.38, 4.9, 22.44], [3.92, 7.62, 22.59], [9.14, 2.45, 22.59], [-1.91, 2.46, 22.46], [-3.24, 4.95, 22.46], [-4.95, 7.61, 22.44], [0.88, 2.62, 22.44], [-0.42, 4.86, 22.46], [-1.95, 7.2, 22.44], [3.79, 2.46, 22.42], [2.73, 5.01, 22.44], [1.13, 7.11, 22.59], [6.52, 2.1, 22.44], [-4.22, 6.58, 12.85], [-0.69, 2.9, 12.85], [-1.41, 5.76, 12.88], [4.95, 1.27, 12.85], [2.13, 2.08, 12.86], [1.42, 4.94, 12.86], [0.71, 7.8, 12.88], [4.24, 4.13, 12.86], [3.53, 6.98, 12.87], [0.01, 0.05, 12.87], [7.06, 3.31, 12.84], [-3.53, 3.72, 12.85], [-2.58, 6.98, 14.02], [0.96, 3.3, 14.02], [0.24, 6.16, 14.03], [6.6, 1.68, 14.02], [3.78, 2.49, 14.03], [3.06, 5.34, 14.03], [2.37, 8.2, 14.03], [5.89, 4.53, 14.02], [-4.7, 4.94, 14.02], [1.66, 0.45, 14.02], [-1.17, 1.26, 14.02], [-1.87, 4.12, 14.02], [-3.05, 5.34, 15.24], [0.49, 1.67, 15.24], [-0.22, 4.52, 15.24], [-0.93, 7.38, 15.24], [3.31, 0.85, 15.24], [2.6, 3.71, 15.24], [1.89, 6.56, 15.24], [5.43, 2.89, 15.24], [4.72, 5.74, 15.24], [-5.87, 6.15, 15.24], [8.25, 2.08, 15.24], [-2.34, 2.48, 15.23], [-1.4, 5.74, 16.5], [2.14, 2.06, 16.51], [1.42, 4.92, 16.51], [0.72, 7.78, 16.51], [4.96, 1.26, 16.51], [4.25, 4.11, 16.51], [3.54, 6.96, 16.51], [7.08, 3.3, 16.5], [-3.52, 3.7, 16.5], [-4.22, 6.55, 16.5], [0.02, 0.03, 16.51], [-0.69, 2.88, 16.5], [-1.86, 4.1, 17.76], [-5.39, 7.76, 17.78], [0.96, 3.28, 17.77], [0.25, 6.15, 17.78], [-2.57, 6.96, 17.77], [3.79, 2.47, 17.78], [3.07, 5.32, 17.78], [6.62, 1.66, 17.78], [5.9, 4.51, 17.77], [-4.7, 4.91, 17.78], [2.37, 8.18, 17.78], [-1.15, 1.24, 17.78], [6.66, 3.98, 1.27], [5.25, 6.48, 1.31], [-6.06, 6.51, 1.38], [-0.39, 1.57, 1.31], [-1.81, 4.0, 1.31], [-3.24, 6.48, 1.28], [2.44, 1.59, 1.31], [1.05, 4.01, 1.28], [-0.38, 6.44, 1.31], [5.25, 1.55, 1.29], [3.88, 4.01, 1.3], [2.5, 6.45, 1.36], [1.0, 8.87, 1.36], [-4.61, 5.6, 3.64], [1.06, 0.73, 3.67], [-0.35, 3.14, 3.62], [-1.77, 5.6, 3.58], [-3.17, 8.03, 3.58], [2.46, 3.14, 3.61], [1.06, 5.57, 3.61], [-0.35, 8.03, 3.63], [5.31, 3.15, 3.6], [3.87, 5.56, 3.67], [2.47, 8.03, 3.66], [8.11, 3.16, 3.62], [6.68, 5.59, 3.61], [-3.17, 4.72, 5.91], [-4.53, 7.21, 5.94], [1.14, 2.26, 6.08], [-0.36, 4.72, 5.9], [-1.71, 7.14, 5.92], [4.0, 2.22, 5.8], [2.49, 4.62, 6.0], [1.1, 7.1, 5.94], [6.78, 2.29, 5.94], [5.25, 4.68, 6.03], [3.88, 7.15, 5.97], [9.56, 2.3, 5.93], [-1.76, 2.31, 5.93], [-1.86, 3.96, 8.27], [-3.21, 6.55, 8.23], [0.81, 3.86, 8.29], [-0.3, 6.31, 8.25], [5.45, 1.4, 8.24], [2.67, 5.99, 8.28], [1.15, 8.65, 8.18], [6.56, 3.9, 8.27], [5.35, 6.49, 8.21], [-5.96, 6.49, 8.12], [-0.55, 1.44, 8.24], [-0.3, 4.6, 10.66], [-3.7, 8.22, 10.53], [2.51, 3.8, 10.62], [1.8, 6.65, 10.66], [-0.92, 7.42, 10.67], [5.29, 2.93, 10.58], [4.62, 5.76, 10.64], [-5.88, 6.16, 10.68], [8.28, 2.18, 10.65], [-2.34, 2.52, 10.62], [-3.05, 5.31, 10.62], [0.55, 1.69, 10.62], [3.15, 2.78, 8.2]]}, "notes_on_the_results": {"doubts": ["For Ti in place of Al, with one Al vacancy, at the interface: in this narrow cell it can travel through its periodic image, by a closed row of displaced atoms or by leaving a part of itself behind, which is no lone defect's route. Such forms, and the hops whose proposed paths do so, were set aside. "]}, "run_times": ["search for forms and paths on the learned potential PET-MAD, 22 runs (107 to 161 atoms): 2 to 4,592 s each on 8 vCPUs (AMD EPYC, AMD EPYC 9755, Intel Xeon).", "search for forms and paths on the learned potential PET-MAD, 4 runs (160 to 162 atoms): 34 to 9,756 s each on 16 vCPUs (AMD EPYC, Intel Xeon, Intel Xeon Platinum 8375C).", "r²SCAN relaxations of forms, paths and saddles in the DFT code, 73 runs (107 to 161 atoms): 106 to 2,574 s each on 8 vCPUs (AMD EPYC, AMD EPYC 9755, Intel Xeon).", "r²SCAN single point, with a search for lower electronic states, in the DFT code, 13 runs (107 to 256 atoms): 18 to 52 s each on one H100.", "PBEsol stresses of the perfect crystal, for its lattice, in the DFT code (1 atoms): 4 s on 16 vCPUs (AMD EPYC).", "PBEsol single point, with a search for lower electronic states, in the DFT code, 7 runs (107 to 161 atoms): 15 to 25 s each on one H100.", "RPBE stresses of the perfect crystal, for its lattice, in the DFT code (1 atoms): 4 s on 16 vCPUs (AMD EPYC).", "RPBE single point, with a search for lower electronic states, in the DFT code, 7 runs (107 to 161 atoms): 14 to 32 s each on one H100.", "r²SCAN relaxations of forms, paths and saddles in the DFT code, 8 runs (160 atoms): 9 to 58 s each on one H100.", "force constants on the learned potential PET-MAD, from which DFT's optimiser starts, 7 runs (160 atoms): 54 to 86 s each on 8 vCPUs (AMD EPYC 9755).", "r²SCAN single point, with a search for lower electronic states, in the DFT code (161 atoms): 33 s on one H200.", "PBEsol single point, with a search for lower electronic states, in the DFT code (161 atoms): 21 s on one H200.", "RPBE single point, with a search for lower electronic states, in the DFT code (161 atoms): 19 s on one H200.", "r²SCAN single point, with a search for lower electronic states, in the DFT code (108 atoms): 139 s on 16 vCPUs (Intel Xeon).", "r²SCAN single point, with a search for lower electronic states, in the DFT code, 2 runs (108 atoms): 119 to 138 s each on 8 vCPUs (AMD EPYC).", "PBEsol single point, with a search for lower electronic states, in the DFT code (108 atoms): 62 s on 8 vCPUs (AMD EPYC).", "RPBE single point, with a search for lower electronic states, in the DFT code (108 atoms): 65 s on 8 vCPUs (AMD EPYC).", "r²SCAN relaxation, 2 runs (108 to 256 atoms): 21 to 147 s each on 8 vCPUs (AMD EPYC, Intel Xeon)."]}